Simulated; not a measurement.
{"series": "Responses to fields and strains: Wurtzites, in a cell of 48 formula units, as a film at +1% strain", "what_changes": "the host", "about": "These values are gathered from the members' own records, and the series may have further members that aren't given here. A pair of members is compared in the methods that have both. The methods disagree on it if two put it in opposite orders, each by more than any stated margin, and it's otherwise too close to tell if one is within that margin. Signs are counted likewise. A percentage is null where the mean size is within the margin. Agreement between methods doesn't show that they're right.", "quantities": [{"quantity": "the wurtzite phase's static permittivity along c", "methods_and_checks": [{"for": ["AlN"], "about": "DFT, for one domain at 0 K, from structures that the learned potential PET-MAD proposed. Each functional has its own relaxations. Against measurements, the static permittivity of stress-free cells in r²SCAN+rVV10 had errors of −35 to +15% (9 values) in AlN and its alloys."}, {"for": ["GaN"], "about": "DFT, for one domain at 0 K, from structures that the learned potential PET-MAD proposed. Each functional has its own relaxations. Against measurements, the static permittivity of stress-free cells in r²SCAN+rVV10 had errors of +0 to +1% (2 values) in GaN."}, {"for": ["ZnO"], "about": "DFT, for one domain at 0 K, from structures that the learned potential PET-MAD proposed. Each functional has its own relaxations. Against measurements, the static permittivity of stress-free cells in r²SCAN+rVV10 had errors of +12 to +18% (2 values) in ZnO and its alloys."}], "members": [{"member": "AlN", "r²SCAN+rVV10": 9.34, "r²SCAN": 9.35, "PBEsol": 10.02, "LDA": 9.75}, {"member": "GaN", "r²SCAN+rVV10": 10.66, "r²SCAN": 10.74, "PBEsol": 11.33, "LDA": 10.83}, {"member": "ZnO", "r²SCAN+rVV10": 9.77, "r²SCAN": 9.89, "PBEsol": 11.1, "LDA": 10.34}], "agreement": {"margin": 0.05, "all methods": {"on_each_member's_sign": {"agree": 3, "disagree": 0}, "on_each_pair's_order": {"agree": 3, "disagree": 0}}, "r²SCAN against r²SCAN+rVV10": {"on_each_member's_sign": {"agree": 3, "disagree": 0}, "on_each_pair's_order": {"agree": 3, "disagree": 0}, "mean_difference": 0.07, "mean_absolute_difference_as_percent_of_the_mean_size": 0.7, "mean_absolute_difference_in_changes_between_members_as_percent_of_their_mean_size": 8.3}, "PBEsol against r²SCAN+rVV10": {"on_each_member's_sign": {"agree": 3, "disagree": 0}, "on_each_pair's_order": {"agree": 3, "disagree": 0}, "mean_difference": 0.893, "mean_absolute_difference_as_percent_of_the_mean_size": 9.0, "mean_absolute_difference_in_changes_between_members_as_percent_of_their_mean_size": 50.0}, "LDA against r²SCAN+rVV10": {"on_each_member's_sign": {"agree": 3, "disagree": 0}, "on_each_pair's_order": {"agree": 3, "disagree": 0}, "mean_difference": 0.383, "mean_absolute_difference_as_percent_of_the_mean_size": 3.9, "mean_absolute_difference_in_changes_between_members_as_percent_of_their_mean_size": 30.3}}}, {"quantity": "the wurtzite phase's e33, in C/m²", "methods_and_checks": [{"for": ["AlN"], "about": "DFT, for one domain at 0 K, from structures that the learned potential PET-MAD proposed. Each functional has its own relaxations. Against measurements, the constants e of stress-free cells in r²SCAN+rVV10 had errors of −13 to +24% (14 values) in AlN and its alloys."}, {"for": ["GaN"], "about": "DFT, for one domain at 0 K, from structures that the learned potential PET-MAD proposed. Each functional has its own relaxations. This quantity wasn't checked against measurements in GaN."}, {"for": ["ZnO"], "about": "DFT, for one domain at 0 K, from structures that the learned potential PET-MAD proposed. Each functional has its own relaxations. Against measurements, the constants e of stress-free cells in r²SCAN+rVV10 had errors of +9 to +43% (3 values) in ZnO and its alloys."}], "members": [{"member": "AlN", "r²SCAN+rVV10": 1.69, "r²SCAN": 1.65, "PBEsol": 1.78, "LDA": 1.84}, {"member": "GaN", "r²SCAN+rVV10": 0.9, "r²SCAN": 0.84, "PBEsol": 0.86, "LDA": 0.92}, {"member": "ZnO", "r²SCAN+rVV10": 1.47, "r²SCAN": 1.4, "PBEsol": 1.37, "LDA": 1.44}], "agreement": {"margin": 0.015, "all methods": {"on_each_member's_sign": {"agree": 3, "disagree": 0}, "on_each_pair's_order": {"agree": 3, "disagree": 0}}, "r²SCAN against r²SCAN+rVV10": {"on_each_member's_sign": {"agree": 3, "disagree": 0}, "on_each_pair's_order": {"agree": 3, "disagree": 0}, "mean_difference": -0.0567, "mean_absolute_difference_as_percent_of_the_mean_size": 4.2, "mean_absolute_difference_in_changes_between_members_as_percent_of_their_mean_size": 3.8}, "PBEsol against r²SCAN+rVV10": {"on_each_member's_sign": {"agree": 3, "disagree": 0}, "on_each_pair's_order": {"agree": 3, "disagree": 0}, "mean_difference": -0.0167, "mean_absolute_difference_as_percent_of_the_mean_size": 5.7, "mean_absolute_difference_in_changes_between_members_as_percent_of_their_mean_size": 24.1}, "LDA against r²SCAN+rVV10": {"on_each_member's_sign": {"agree": 3, "disagree": 0}, "on_each_pair's_order": {"agree": 3, "disagree": 0}, "mean_difference": 0.0467, "mean_absolute_difference_as_percent_of_the_mean_size": 4.9, "mean_absolute_difference_in_changes_between_members_as_percent_of_their_mean_size": 22.8}}}, {"quantity": "the wurtzite phase's d33 with its plane clamped, in pm/V", "methods_and_checks": [{"for": ["AlN"], "about": "DFT, for one domain at 0 K, from structures that the learned potential PET-MAD proposed. Each functional has its own relaxations. Against measurements, the constants d of stress-free cells in r²SCAN+rVV10 had errors of −22 to +28% (9 values) in AlN and its alloys."}, {"for": ["GaN"], "about": "DFT, for one domain at 0 K, from structures that the learned potential PET-MAD proposed. Each functional has its own relaxations. This quantity wasn't checked against measurements in GaN."}, {"for": ["ZnO"], "about": "DFT, for one domain at 0 K, from structures that the learned potential PET-MAD proposed. Each functional has its own relaxations. Against measurements, the constants d of stress-free cells in r²SCAN+rVV10 had errors of +71 to +122% (2 values) in ZnO and its alloys."}], "members": [{"member": "AlN", "r²SCAN+rVV10": 4.78, "r²SCAN": 4.65, "PBEsol": 5.5, "LDA": 5.43}, {"member": "GaN", "r²SCAN+rVV10": 2.36, "r²SCAN": 2.22, "PBEsol": 2.37, "LDA": 2.37}, {"member": "ZnO", "r²SCAN+rVV10": 7.26, "r²SCAN": 6.98, "PBEsol": 6.96, "LDA": 6.64}], "agreement": {"margin": 0.05, "all methods": {"on_each_member's_sign": {"agree": 3, "disagree": 0}, "on_each_pair's_order": {"agree": 3, "disagree": 0}}, "r²SCAN against r²SCAN+rVV10": {"on_each_member's_sign": {"agree": 3, "disagree": 0}, "on_each_pair's_order": {"agree": 3, "disagree": 0}, "mean_difference": -0.183, "mean_absolute_difference_as_percent_of_the_mean_size": 3.8, "mean_absolute_difference_in_changes_between_members_as_percent_of_their_mean_size": 3.1}, "PBEsol against r²SCAN+rVV10": {"on_each_member's_sign": {"agree": 3, "disagree": 0}, "on_each_pair's_order": {"agree": 3, "disagree": 0}, "mean_difference": 0.143, "mean_absolute_difference_as_percent_of_the_mean_size": 7.2, "mean_absolute_difference_in_changes_between_members_as_percent_of_their_mean_size": 20.8}, "LDA against r²SCAN+rVV10": {"on_each_member's_sign": {"agree": 3, "disagree": 0}, "on_each_pair's_order": {"agree": 3, "disagree": 0}, "mean_difference": 0.0133, "mean_absolute_difference_as_percent_of_the_mean_size": 8.9, "mean_absolute_difference_in_changes_between_members_as_percent_of_their_mean_size": 25.9}}}, {"quantity": "the wurtzite phase's thickness coupling kt², in %", "methods_and_checks": [{"for": ["AlN"], "about": "DFT, for one domain at 0 K, from structures that the learned potential PET-MAD proposed. Each functional has its own relaxations. Against measurements, the coupling of stress-free cells in r²SCAN+rVV10 had errors of −4 to +94% (7 values) in AlN and its alloys."}, {"for": ["GaN"], "about": "DFT, for one domain at 0 K, from structures that the learned potential PET-MAD proposed. Each functional has its own relaxations. This quantity wasn't checked against measurements in GaN."}, {"for": ["ZnO"], "about": "DFT, for one domain at 0 K, from structures that the learned potential PET-MAD proposed. Each functional has its own relaxations. This quantity wasn't checked against measurements in ZnO."}], "members": [{"member": "AlN", "r²SCAN+rVV10": 8.9, "r²SCAN": 8.5, "PBEsol": 10.0, "LDA": 10.4}, {"member": "GaN", "r²SCAN+rVV10": 2.2, "r²SCAN": 1.9, "PBEsol": 2.0, "LDA": 2.2}, {"member": "ZnO", "r²SCAN+rVV10": 11.0, "r²SCAN": 10.1, "PBEsol": 8.9, "LDA": 9.5}], "agreement": {"margin": 0.15, "all methods": {"on_each_member's_sign": {"agree": 3, "disagree": 0}, "on_each_pair's_order": {"agree": 2, "disagree": 1}}, "r²SCAN against r²SCAN+rVV10": {"on_each_member's_sign": {"agree": 3, "disagree": 0}, "on_each_pair's_order": {"agree": 3, "disagree": 0}, "mean_difference": -0.533, "mean_absolute_difference_as_percent_of_the_mean_size": 7.2, "mean_absolute_difference_in_changes_between_members_as_percent_of_their_mean_size": 6.8}, "PBEsol against r²SCAN+rVV10": {"on_each_member's_sign": {"agree": 3, "disagree": 0}, "on_each_pair's_order": {"agree": 2, "disagree": 1}, "mean_difference": -0.4, "mean_absolute_difference_as_percent_of_the_mean_size": 15.4, "mean_absolute_difference_in_changes_between_members_as_percent_of_their_mean_size": 36.4}, "LDA against r²SCAN+rVV10": {"on_each_member's_sign": {"agree": 3, "disagree": 0}, "on_each_pair's_order": {"agree": 2, "disagree": 1}, "mean_difference": 0.0, "mean_absolute_difference_as_percent_of_the_mean_size": 13.6, "mean_absolute_difference_in_changes_between_members_as_percent_of_their_mean_size": 34.1}}}, {"quantity": "the wurtzite phase's C33, in GPa", "methods_and_checks": [{"for": ["AlN"], "about": "DFT, for one domain at 0 K, from structures that the learned potential PET-MAD proposed. Each functional has its own relaxations. Against measurements, the stiffness of stress-free cells in r²SCAN+rVV10 had errors of −16 to +14% (19 values) in AlN and its alloys."}, {"for": ["GaN"], "about": "DFT, for one domain at 0 K, from structures that the learned potential PET-MAD proposed. Each functional has its own relaxations. Against measurements, the stiffness of stress-free cells in r²SCAN+rVV10 had errors of −2 to +5% (5 values) in GaN."}, {"for": ["ZnO"], "about": "DFT, for one domain at 0 K, from structures that the learned potential PET-MAD proposed. Each functional has its own relaxations. Against measurements, the stiffness of stress-free cells in r²SCAN+rVV10 had errors of −19 to +14% (5 values) in ZnO and its alloys."}], "members": [{"member": "AlN", "r²SCAN+rVV10": 355.0, "r²SCAN": 355.0, "PBEsol": 325.0, "LDA": 340.0}, {"member": "GaN", "r²SCAN+rVV10": 383.0, "r²SCAN": 379.0, "PBEsol": 362.0, "LDA": 387.0}, {"member": "ZnO", "r²SCAN+rVV10": 202.0, "r²SCAN": 201.0, "PBEsol": 198.0, "LDA": 218.0}], "agreement": {"margin": 1.5, "all methods": {"on_each_member's_sign": {"agree": 3, "disagree": 0}, "on_each_pair's_order": {"agree": 3, "disagree": 0}}, "r²SCAN against r²SCAN+rVV10": {"on_each_member's_sign": {"agree": 3, "disagree": 0}, "on_each_pair's_order": {"agree": 3, "disagree": 0}, "mean_difference": -1.67, "mean_absolute_difference_as_percent_of_the_mean_size": 0.5, "mean_absolute_difference_in_changes_between_members_as_percent_of_their_mean_size": 2.2}, "PBEsol against r²SCAN+rVV10": {"on_each_member's_sign": {"agree": 3, "disagree": 0}, "on_each_pair's_order": {"agree": 3, "disagree": 0}, "mean_difference": -18.3, "mean_absolute_difference_as_percent_of_the_mean_size": 5.9, "mean_absolute_difference_in_changes_between_members_as_percent_of_their_mean_size": 14.4}, "LDA against r²SCAN+rVV10": {"on_each_member's_sign": {"agree": 3, "disagree": 0}, "on_each_pair's_order": {"agree": 3, "disagree": 0}, "mean_difference": 1.67, "mean_absolute_difference_as_percent_of_the_mean_size": 3.7, "mean_absolute_difference_in_changes_between_members_as_percent_of_their_mean_size": 17.1}}}]}